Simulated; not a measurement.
{"formula": "Dy2CuGe4O12", "space_group": "P-1", "property": "band gap and magnetic moments under pressure", "method": {"name": "r²SCAN, from cells of slightly less and more volume with the shape and atoms relaxed, at 0 K", "program": "our DFT code", "known_error": "In our tests of r²SCAN on nine mostly stiff crystals without moments, the gap's dE/d ln V was on average 1.0 eV from the measured one and its dE/dP 7 meV per GPa, though a soft crystal's error per GPa can be many times that, and those tests say nothing of a magnet's slopes; none of those tests used our PAW files with 4f in the core."}, "notes": ["With 4f held in the core, the band edges are those of the other electrons, and the real crystal may have a 4f level between them.", "The remaining notes are on the crystal's structure and ground state.", "Dy is calculated as trivalent, with its 4f electrons held in the core, so their moment and levels are left out. Its PAW file is pslibrary's, regenerated with an added f projector that was set by agreement with VASP.", "r²SCAN can choose the wrong magnetic order, or give one to a crystal that really has none."], "caution": "Some of these results are doubtful; see the notes after them.", "structure": {"cell": {"a": 4.921, "b": 7.199, "c": 7.908, "alpha": 66.46, "beta": 87.18, "gamma": 77.35}, "sites": [["Dy", "2i", 0.0476, 0.7686, 0.4532], ["Cu", "1a", 0, 0, 0], ["Ge", "2i", 0.4203, 0.3826, 0.7951], ["Ge", "2i", 0.461, 0.1665, 0.2229], ["O", "2i", 0.218, 0.4222, 0.6062], ["O", "2i", 0.228, 0.0651, 0.3885], ["O", "2i", 0.2476, 0.0076, 0.7977], ["O", "2i", 0.2525, 0.7736, 0.1918], ["O", "2i", 0.2664, 0.3046, 0.0103], ["O", "2i", 0.4134, 0.6556, 0.7137]], "relaxed_in": "r²SCAN", "starting_structure": "a measured one from the Crystallography Open Database"}, "values": {"gap_slope_with_pressure_meV_per_GPa": 8.9, "gap_slope_with_log_volume_eV": -0.84, "least_direct_gap_slope_with_log_volume_eV": null, "log_moment_slope_with_log_volume": 0.04, "hydrostatic_bulk_modulus_GPa": 94.7}, "ground_state": {"method": "r²SCAN", "program": "our DFT code", "energy_above_hull_meV_per_atom": 24, "band_gap_eV": 1.93, "magnetic_order_without_4f_moments": "ferromagnetic", "kind_of_order_is_decided_in_this_method": false}, "notes_on_the_results": {"notes": ["With 2% less and more volume (steps of 0.02 in ln V), and the shape and atoms relaxed, in the same magnetic order, the pressure changes by +1.84 and −1.94 GPa, which is a bulk modulus of 94.7 GPa. Each 1% of volume changes a by 0.43%, b by 0.35% and c by 0.46%, and the angles too.", "The r²SCAN gap changes by +15 meV when squeezed and by −18 meV when stretched, so dE/d ln V is −0.84 eV and dE/dP is 8.9 meV per GPa.", "The least direct gap changes by +43 meV when squeezed and by −69 meV when stretched. Those make no single slope. The squeezed side alone gives a dE/d ln V of −2.15 eV and the stretched side −3.47, and neither counts as a result.", "The integral of the spin density's size, which is 0.06 μB per atom, changes by −0.06% when squeezed and by +0.08% when stretched, so d ln m/d ln V is 0.04. The net moment doesn't change.", "A slope of under 1 eV in the volume is within the method's error, so even its sign is unsure.", "The remaining notes are on the crystal's structure and ground state.", "The magnetic order is undecided, since the lowest states are too close to rank with confidence.", "The gap depends on the order: in r²SCAN and on the same k-points, another state, with opposed spins and no net moment, has a gap that is 0.08 eV wider.", "Without a U, the gap in r²SCAN of a compound with moments on an open d shell can be several times too narrow."]}, "run_times": {"this_property": ["Our DFT code, r²SCAN relaxation in a fixed cell, 11 runs (19 atoms, 160 k-points, spin-polarised): from 46 s (1 step) to 1.9 min (6 steps) on 16 vCPUs (AMD EPYC), summing to 15 min.", "Our DFT code, r²SCAN single point with band energies, 3 runs (19 atoms, 160 k-points, spin-polarised): from 43 s to 48 s (both of those: bands at 66 k-points) on 16 vCPUs (AMD EPYC), summing to 2.3 min.", "Together these used 4.7 vCPU-hours."]}}